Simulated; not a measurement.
{"formula": "MgZnS2", "space_group": "Pmc2_1", "property": "refractive index and optical absorption", "method": {"name": "r²SCAN by independent particles, moved to HSE06's gap, without excitons, local fields, phonons or spin–orbit coupling", "program": "dft", "known_error": "In our tests on 54 crystals with direct gaps over 1.2 eV, it missed the refractive index measured below the gap by 3% on average, while Abbe numbers were about a quarter too high, and absorption near the edge was often only half the measured."}, "notes": ["The onsets share the error of HSE06's gap. In our tests on 150 semiconductors to which it gave 1 to 4 eV, HSE06 missed the measured gap by 0.3 eV on average, and was up to about 1 eV too narrow in ionic ones.", "The remaining notes are on the crystal's structure and ground state.", "The gap in r²SCAN is typically 20 to 30% too narrow, by our tests."], "values": {"refractive_index_at_long_wavelengths": 2.12, "electronic_permittivity": 4.48, "refractive_index_at_589_nm": 2.19, "refractive_index_at_589_nm_by_polarisation": {"along a": 2.19, "along b": 2.18, "along c": 2.19}, "birefringence_at_long_wavelengths": 0.014, "birefringence_at_589_nm": 0.017, "abbe_number": 22, "onset_of_direct_absorption_at_1_per_μm_eV": 3.91, "onset_above_band_gap_eV": 0.02, "onset_of_direct_absorption_at_10_per_μm_eV": 4.99, "direct_absorption_at_589_nm_per_μm": 0, "efficiency_of_an_ideal_solar_cell_0.5_μm_thick_by_direct_absorption_percent": 0.1}, "structure": {"cell": {"a": 3.906, "b": 6.795, "c": 6.368}, "sites": [["Mg", "2a", 0, 0.1708, 0], ["Zn", "2b", 0.5, 0.336, 0.5], ["S", "2a", 0, 0.1737, 0.3853], ["S", "2b", 0.5, 0.3434, 0.8679]], "relaxed_in": "r²SCAN", "starting_structure": "a calculated one from the Alexandria database"}, "ground_state": {"method": "r²SCAN", "program": "dft", "energy_above_hull_meV_per_atom": 26, "magnetic_order": "none"}, "notes_on_the_results": {"notes": ["Every transition is moved up by 0.58 eV, which makes the least direct gap 3.89 eV, as in HSE06. That is also its band gap.", "The transition across r²SCAN's least direct gap, at Γ, is allowed: its Kane energy 2|p|²/m is 9.94 eV, as a mean over polarisations (11 along a, 9.3 along b and 9.8 along c). That is summed over the 3 transitions within about 0.03 eV of the lowest.", "The polarisations' onsets lie close together: their spread, from where one reaches 1 per μm to where all do, is 0.01 eV.", "Up to 11 eV, the mean ε₂, smoothed, has peaks of 8.2 at 7.2 eV and 8.3 at 8.9 eV."]}, "run_times": {"this_property": ["HSE06 single point with band energies (8 atoms, 45 k-points, bands at 3 k-points): 13 s on 16 vCPUs (AMD EPYC).", "r²SCAN single point with independent-particle optics, 2 runs (8 atoms, 90 k-points): 9 s (1 k-point for the optics, 16 empty bands) and 94 s (33 empty bands) on 4 vCPUs (AMD EPYC).", "Together these used 10 vCPU-minutes."]}}